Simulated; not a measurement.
{"formula": "LaCuO2", "space_group": "R-3m", "property": "point defect", "of": {"defect": "interstitial O"}, "method": {"name": "r²SCAN supercell at one k-point, searched from several starting structures in PBEsol, relaxed in VASP, given its energies by single points in our DFT code, corrected for its size, and set against HSE06's band edges", "program": "VASP 6.6.1 for the supercells' structures, with our DFT code for their energies, our DFT code for the band edges and the permittivity, and pydefect 0.10.1 for the correction", "known_error": "This sort of defect wasn't checked systematically, but donors' levels deeper than 0.1 eV were 0.4 eV from measured ones on average, and anion vacancies' 0.6 eV; formation energies were 0.5 eV off for Schottky and Frenkel pairs, nearly all in halides, and a like calculation of neutral oxygen vacancies was 0.8 eV off. All those tests but the oxygen vacancies' had VASP's energies for the supercells, and not our DFT code's. The cells weren't relaxed again in our DFT code, which would usually change the energies only slightly. A capture's relaxation and emission peak are more sensitive to that."}, "notes": ["Charges from +2 to −2 were calculated, in a supercell of 48 atoms whose images lie 9.8 Å apart. There, at one mean-value k-point, away from Γ, VASP relaxed 16 defect structures with PBEsol, and then, with r²SCAN, the best at each charge that the defect held. A relaxation stops, often at its first step in the second functional, once it is predicted to gain under 4 meV more in the first or 8 meV in the second, and that gain is counted. One that runs out of steps may have up to 50 meV left. The size correction (after Kumagai and Oba) uses a static permittivity of 8.3 to 14.2 by axis.", "Each charge's spin was chosen in PBEsol, at a k-point that splits degenerate levels, so a higher one may be the true one. Only its likeliest places were calculated, so a lower one may have been missed. Only the nearest neighbours are listed, so longer bonds may be left out. HSE06 often makes so wide a gap too narrow, by a few tenths of an eV or, in the widest, by over 2 eV, so levels may lie further from one edge or both than is given, and one just inside the true gap may be missed. The edges' error also passes into the formation energies of charged states, and of those with a shallow or localised carrier.", "The remaining notes are on the crystal's structure and ground state.", "r²SCAN binds monovalent Cu in oxides too weakly against divalent Cu and the metal, by about 0.1 eV for each Cu atom in our test against measurement. So it makes Cu₂O unstable against CuO and Cu, though the real one is stable.", "r²SCAN puts Cu's and Ag's filled d levels too high, so such a compound's gap is typically 0.8 to 1.5 eV too narrow, and can close."], "caution": "Some of these results are doubtful; see the notes after them.", "values": {"host_band_gap_eV": 3.87, "stable_charges": [0, -1, -2], "further_charges_may_be_stable": true, "transition_levels": [{"charges": "0/-1", "above_valence_band_eV": 2.07, "below_conduction_band_eV": 1.79}, {"charges": "-1/-2", "above_valence_band_eV": 2.57, "below_conduction_band_eV": 1.29}], "formation_energy_with_fermi_level_at_valence_band_top_eV": {"0": 0.7, "-1": 2.77, "-2": 5.35}, "formation_energy_with_fermi_level_in_mid_gap_eV": 0.7, "growth_for_these_energies": {"favours_the_defect": "most", "chemical_potentials_from_elements_at_0_K_eV": {"O": -1.54}, "in_equilibrium_with": ["the phases into which the crystal would decompose, in its place", "solid La₂CuO₄ from the Materials Project", "solid CuO from the Materials Project"]}, "opposite_growth": {"chemical_potentials_from_elements_at_0_K_eV": {"O": -1.64}, "in_equilibrium_with": ["the phases into which the crystal would decompose, in its place", "elemental Cu", "solid La₄CuO₇ from Alexandria"], "adds_to_formation_energy_eV": 0.1}, "unpaired_electrons": {"0": 2, "-1": 1, "-2": 0}, "capture_of_a_carrier": {"charge_before": -1, "captures": "hole", "zero_phonon_line_eV": 2.07, "relaxation_energy_eV": 0.54, "mean_phonon_energy_meV": null, "huang_rhys_factor": null, "classical_barrier_to_nonradiative_capture_eV": null, "emission_peak_if_radiative_eV": 1.53, "emission_width_at_300_K_eV": 0.43}}, "structure": {"cell": {"a": 3.853, "c": 16.889}, "sites": [["La", "3a", 0, 0, 0], ["Cu", "3b", 0, 0, 0.5], ["O", "6c", 0, 0, 0.3937]], "relaxed_in": "r²SCAN", "starting_structure": "a measured one from the Crystallography Open Database"}, "ground_state": {"method": "r²SCAN", "program": "our DFT code", "energy_above_hull_meV_per_atom": 19, "magnetic_order": "none"}, "notes_on_the_results": {"notes": ["Aligned by the mean electrostatic potential, HSE06's valence-band top lies 0.89 eV below r²SCAN's, and its conduction-band bottom 0.22 eV above r²SCAN's, whose gap is 2.75 eV with the supercell's settings. Unless it is said below, a deep level stays put while those edges move, so its depth changes by that edge's shift.", "The formation energies and levels are from single points in our DFT code with r²SCAN, at the same k-point, on the structures that VASP relaxed: the perfect cell's and the defect's at charges of +2, +1, 0, −1 and −2, and also as the trapped hole distorts it. The elements' energies are our DFT code's too, as the chemical potentials are. The structures, the spins, the orbitals that decide which states count and the relaxation that follows a capture are VASP's. So are r²SCAN's own gap and band edges above, and the energy by which the perfect crystal traps a carrier, which therefore compares only roughly with the energies here.", "At a charge of −2, it has 3 Cu at 2.16 Å and 1 La at 2.27 Å. At a charge of −1, with one unpaired electron and 78% of the atoms' spin on two Cu and one O, it has 3 Cu at 1.95 to 2.16 Å and 1 La at 2.41 Å. At a charge of 0, with two unpaired electrons and 82% of the atoms' spin on three Cu and one O, it has 3 Cu at 1.98 Å and 1 La at 2.50 Å. At a charge of +1, with one unpaired electron and 72% of the atoms' spin on three Cu, it has 3 Cu at 1.90 to 1.94 Å and 1 La at 2.59 Å. At a charge of +2, it has 3 Cu at 1.92 Å and 1 La at 2.66 Å.", "These energies put the crystal 19 meV per atom above its competing phases of other formulas, which is within the functional's error, so it is taken as level with them, which narrows the chemical potentials' range or fixes them. From its element at 0 K, whatever else that would form, it costs 1.54 eV less.", "At a charge of −1 the defect can capture a hole from the valence-band top, which frees 2.07 eV. The atoms then move, and give 0.54 eV to phonons, so the emission peaks at 1.53 eV. Of that relaxation, 0.25 eV is the correction for the cell's size, mostly for the ions' polarisation beyond it. The motion and its forces are only those within the cell. By the forces that set off that motion, the phonons' mean energy is 42 meV, and so the Huang–Rhys factor is 13. That makes the band 0.35 eV wide at half its height in the cold, and 0.43 eV at 300 K. The two states' parabolas cross 1.1 eV up, which is the classical barrier to capture without light. Any error in HSE06's gap passes into these energies. The atoms' path between the two charges isn't known, so the phonons' energy, the Huang–Rhys factor and the barrier can't be trusted. The hole is taken from its band's edge, though by this method it first traps itself in this crystal, by 0.42 eV, which would lower the zero-phonon line by as much. In our tests in GaN, this method's emission peaks were 0.15 to 0.9 eV too low.", "Much of the conduction-band bottom lies on La, whose 4f levels r²SCAN misplaces, so the defect's levels are less sure than usual.", "At a charge of +2, but for the move of the valence-band top to HSE06's, holes are bound hardly more deeply than in the perfect crystal, if at all, and may lie on the host. So that charge isn't counted. At a charge of +1, but for the move of the valence-band top to HSE06's, holes are bound hardly more deeply than in the perfect crystal, if at all, and may lie on the host. So that charge isn't counted. Whether a charge more positive than 0 is stable isn't known, since that turns on an energy that this method can't give.", "These numbers aren't settled, and are only for information. With the Fermi level at the valence-band top, the formation energy came out at −0.63 eV at a charge of +2 and −0.31 eV at +1. Counted from the valence-band top, the runs put the level (+2/+1) at 0.32 eV and the level (+1/0) at 1.01 eV.", "O₂ is taken as no richer than at 1000 K and 1 bar, and all else is at 0 K. With the Fermi level less than 1.19 eV below the conduction-band bottom its energy is below zero, so it would form until it had pushed the Fermi level back."]}, "run_times": {"this_property": ["Our DFT code, r²SCAN single point, 8 runs: from 6 s (4 atoms, 196 k-points) to 45 s (48 atoms, 1 k-point) on 4 vCPUs, summing to 4.0 min.", "Our DFT code, HSE06 single point with band energies (4 atoms, 196 k-points, bands at 1 k-point): 17 s on 16 vCPUs (AMD EPYC).", "Our DFT code, r²SCAN single point with band energies, 2 runs (4 atoms, 256 k-points): 6 s (bands at 4 k-points) and 10 s (bands at 22 k-points) on 4 vCPUs.", "Our DFT code, r²SCAN DFPT Γ-point phonons, permittivity and Born charges with their ground state (4 atoms, 196 k-points, further k-points of its own for the field's response): 22 s on 4 vCPUs (AMD EPYC).", "pydefect, finite-size charge corrections, 21 runs: 1 to 3 s each on 4 vCPUs, summing to 49 s.", "Its runs, timed or not, include those on the perfect crystal, and any on an element, but not those behind its hull of competing phases."]}}